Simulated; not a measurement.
{"formula": "Ca5Zn2Sn", "space_group": "I4/mcm", "property": "plasma frequency and Fermi velocity", "method": {"name": "r²SCAN", "program": "The DFT code and BoltzTraP2 26.3.1", "known_error": "In our tests on 28 metals, its plasma frequencies missed the measured ones by 13% in the median and were mostly too high, most of all in the magnets Fe and FeSn, at 1.7 and 2.6 times the measured."}, "notes": ["BoltzTraP2 interpolated the bands from 728 irreducible k-points. The sums over the Fermi surface are at 300 K, without spin–orbit coupling. The plasma frequency is Drude's, unscreened. All electrons are taken to have one mean free path λ, which isn't calculated. Correlations that make electrons heavier are left out.", "These are the figures of the magnetic order that is given, and can change much with that order."], "caution": "The crystal's structure or ground state is in some doubt; see the notes after the results.", "values": {"plasma_frequency_eV": 2.81, "rms_fermi_velocity_1e5_m_per_s": 3.58, "resistivity_times_mean_free_path_1e-16_ohm_m2": 23.7, "lowest_plasma_frequency_eV": 2.14, "highest_plasma_frequency_eV": 3.09, "resistivity_times_mean_free_path_along_best_axis_1e-16_ohm_m2": 19.8, "resistivity_times_mean_free_path_along_worst_axis_1e-16_ohm_m2": 38.7, "spin_polarisation_of_current_percent": 10}, "structure": {"cell": {"a": 7.957, "c": 15.106}, "sites": [["Ca", "4c", 0, 0, 0], ["Ca", "16l", 0.1773, 0.6773, 0.1428], ["Zn", "8h", 0.3902, 0.8902, 0], ["Sn", "4a", 0, 0, 0.25]], "relaxed_in": "r²SCAN", "starting_structure": "a calculated one from the Alexandria database"}, "ground_state": {"method": "r²SCAN", "program": "dft", "energy_above_hull_meV_per_atom": 8, "magnetic_order": "ferromagnetic", "kind_of_order_is_decided_in_this_method": false}, "notes_on_the_results": {"notes": ["The plasma frequency is 3.09 eV in the ab plane and 2.14 along c, with a root mean square of 2.81.", "The resistivity times λ is 19.8 × 10⁻¹⁶ Ω m² in the ab plane and 38.7 along c, with a harmonic mean of 23.7.", "The mean plasma frequency is 2.08 eV for the majority spin and 1.88 eV for the minority spin, which add in squares. In these sums the two spins have 0.43 and 0.28 states per eV and atom, with root-mean-square velocities of 3.40 and 3.83 × 10⁵ m/s. With one relaxation time, the current's spin polarisation is 10%, in favour of the majority spin.", "The remaining notes are on the crystal's structure and ground state.", "The magnetic order is undecided, since the lowest states are too close to rank with confidence. DFT often gives a metal weak moments that the real one lacks, so this one's may not be real."]}, "run_times": {"this_property": ["r²SCAN single point with band energies, 9 runs (16 atoms, 200 k-points, spin-polarised): from 31 s (bands at 20 k-points) to 2.4 min (bands at 320 k-points) on 16 vCPUs (AMD EPYC), summing to 13 min.", "BoltzTraP2, band interpolation and Boltzmann transport, 5 runs (16 atoms): from 3 s (15 bands, 20 irreducible k-points) to 12 s (16 bands, 728 irreducible k-points) on 4 vCPUs (AMD EPYC), summing to 24 s.", "Together these used 3.6 vCPU-hours."]}}